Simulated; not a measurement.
{"formula": "V10Si6P", "space_group": "P-31m", "property": "magnetic moments under pressure", "method": {"name": "r²SCAN, from cells of slightly less and more volume with the shape and atoms relaxed, at 0 K", "program": "dft", "known_error": "In our tests of r²SCAN on three strongly magnetic metals, the net moment's fall with pressure was within 12% of the measured one in two of them, but three times too small in YFe₂, and in 29 crystals whose d ln m/d ln V was 1 or more, another meta-GGA found no magnetic order in half, and typically differed by a factor of two in the rest."}, "caution": "Some of these results are doubtful; see the notes after them.", "structure": {"cell": {"a": 7.207, "c": 4.861}, "sites": [["V", "2c", "1/3", "2/3", 0], ["V", "2d", "1/3", "2/3", 0.5], ["V", "6k", 0.2578, 0, 0.2634], ["Si", "6k", 0.3972, 0, 0.7501], ["P", "1a", 0, 0, 0]], "relaxed_in": "r²SCAN", "starting_structure": "a guess, made by putting other elements into another crystal's structure, and relaxing or resizing it with learned potentials"}, "values": {"log_moment_slope_with_log_volume": null, "hydrostatic_bulk_modulus_GPa": 198}, "ground_state": {"method": "r²SCAN", "program": "dft", "energy_above_hull_meV_per_atom": 0, "magnetic_order": "ferromagnetic", "kind_of_order_is_decided_in_this_method": false}, "notes_on_the_results": {"notes": ["With 2% less and more volume (steps of 0.02 in ln V), and the shape and atoms relaxed, in the same magnetic order, the pressure changes by +4.17 and −3.75 GPa, which is a bulk modulus of 198 GPa. Each 1% of volume changes a by 0.32% and c by 0.37%.", "The integral of the spin density's size, which is 0.09 μB per atom, changes by −24.09% when squeezed and by +66.80% when stretched. Those make no single slope, as where the spin state changes. The squeezed side alone gives a d ln m/d ln V of 12.05 and the stretched side 33.40, and neither counts as a result.", "The remaining notes are on the crystal's structure and ground state.", "The magnetic order is undecided, since the lowest states are too close to rank with confidence. DFT often gives a metal weak moments that the real one lacks, so this one's may not be real."]}, "run_times": {"this_property": ["r²SCAN relaxation in a fixed cell, 5 runs (17 atoms, 490 k-points, spin-polarised): from 41 s to 96 s (both of those: 3 steps) on 16 vCPUs, summing to 5.5 min."]}}